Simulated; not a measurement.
{"formula": "Ba2YScTe5", "space_group": "Cmc2_1", "property": "electric field gradients and quadrupole couplings", "method": {"name": "r²SCAN+rVV10", "program": "dft", "known_error": "In our tests on 74 crystals, 83 quadrupole couplings of various elements lay typically 10% from the measured ones, and within 25% four times in five, though small ones can be far off."}, "notes": ["The gradients are for atoms at rest. Vzz is the tensor's principal value of largest size. A coupling is the size of eQVzz/h, for the isotope's tabulated quadrupole moment Q (Stone, IAEA, INDC(NDS)-0833, 2021). A site's number counts its element's sites in the structure's order.", "Spin–orbit coupling is left out, which can move the gradients at and beside Te. In our tests it moved some heavy elements' by next to nothing, and Bi's in Bi₂Se₃ by over half.", "The remaining notes are on the crystal's structure and ground state.", "The gap in r²SCAN+rVV10 is typically 20 to 30% too narrow, by our tests.", "With spin–orbit coupling a gap in r²SCAN+rVV10 is usually too narrow, so it needn't be nearer the real one than the gap without."], "caution": "Some of these results are doubtful; see the notes after them.", "structure": {"cell": {"a": 4.62, "b": 19.038, "c": 14.578}, "sites": [["Ba", "4a", 0, 0.1072, 0], ["Ba", "4a", 0, 0.1426, 0.379], ["Y", "4a", 0, 0.2112, 0.6706], ["Sc", "4a", 0, 0.472, 0.2385], ["Te", "4a", 0, 0.0517, 0.6336], ["Te", "4a", 0, 0.283, 0.031], ["Te", "4a", 0, 0.3226, 0.3101], ["Te", "4a", 0, 0.3726, 0.6889], ["Te", "4a", 0, 0.488, 0.9198]], "relaxed_in": "r²SCAN+rVV10", "starting_structure": "a calculated one from the Alexandria database"}, "values": {"sites": {"Ba1": {"Vzz_1e21_V_per_m2": -8.09, "asymmetry": 0.31, "isotope": "137Ba", "quadrupole_coupling_size_MHz": 46.2, "highest_NQR_line_MHz": 23.4}, "Ba2": {"Vzz_1e21_V_per_m2": 2.24, "asymmetry": 0.77, "isotope": "137Ba", "quadrupole_coupling_size_MHz": 12.8, "highest_NQR_line_MHz": 6.98}, "Y": {"Vzz_1e21_V_per_m2": 0.99, "asymmetry": 0.86}, "Sc": {"Vzz_1e21_V_per_m2": -2.16, "asymmetry": 0.63, "Vzz_axis": "towards a neighbouring Te", "isotope": "45Sc", "quadrupole_coupling_size_MHz": 11.5, "highest_NQR_line_MHz": 2.36}, "Te1": {"Vzz_1e21_V_per_m2": 3.64, "asymmetry": 0.52}, "Te2": {"Vzz_1e21_V_per_m2": -9.33, "asymmetry": 0.87}, "Te3": {"Vzz_1e21_V_per_m2": -4.73, "asymmetry": 0.04}, "Te4": {"Vzz_1e21_V_per_m2": 6.94, "asymmetry": 0.9}, "Te5": {"Vzz_1e21_V_per_m2": 5.56, "asymmetry": 0.78}}}, "ground_state": {"method": "r²SCAN+rVV10", "program": "dft", "energy_above_hull_meV_per_atom": 44, "magnetic_order": "none"}, "notes_on_the_results": {"notes": ["Where the asymmetry is near 1, Vzz's sign and axis say little."]}, "run_times": {"this_property": ["r²SCAN+rVV10 single point with electric field gradients (18 atoms, 80 k-points): 30 s on 16 vCPUs (AMD EPYC)."]}}